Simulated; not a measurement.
{"formula": "GaGeO3", "space_group": "P-31m", "property": "lattice thermal conductivity", "of": {"temperature_K": 300}, "method": {"name": "the phonons' Boltzmann equation with three-phonon, four-phonon and isotope scattering, and wave-like tunnelling between branches, on forces from r²SCAN", "program": "The DFT code, phono3py 4.13 and FourPhonon 1.3, with our own scripts for the force constants", "known_error": "In our test of r²SCAN near 300 K on 44 crystals that are bonded in three dimensions, it lay typically 13% above single crystals' measured values and 50% above polycrystals', and one in ten was off by a factor of 2."}, "notes": ["The crystal is taken as perfectly ordered, and any mixing of its elements on one kind of site, as in a solid solution, would usually lower the conductivity, and greatly if their masses differ widely.", "The conductivity is a mean over directions, for the perfect lattice as it is at 0 K, whether or not that survives to this temperature.", "The force constants were fitted to the forces in 96 randomly displaced supercells, with Born charges found by perturbation theory with r²SCAN.", "The strongest bonds set the cubic forces' share, which says little of a loosely held atom.", "The carriers' medians are weighted by the heat that each mode carries, and that of the free path needn't be the product of the other two. These medians follow whichever modes still carry the heat, so more scattering can raise them.", "Branches are counted from the lowest at each wavevector.", "The phonons' mesh has 1,089 wavevectors, and a listed mode's share of the heat is that of all its equivalent wavevectors together. The modes nearest Γ also stand for the longer waves that the mesh misses, so their shares, and those of the lowest frequencies, depend on the mesh.", "Tunnelling between branches is in the conductivity, and is left out of the shares of the heat and of the medians.", "The grains' walls are taken to scatter every phonon. The values by axis within one grain have the bulk crystal's tunnelling.", "Wavevectors q are in the reciprocal axes of the conventional cell.", "The remaining notes are on the crystal's structure and ground state.", "The gap in r²SCAN is typically 20 to 30% too narrow, by our tests."], "values": {"conductivity_W_per_m_K": 27, "conductivity_by_axis_W_per_m_K": {"a": 30, "b": 30, "c": 20}, "isotopically_pure_conductivity_W_per_m_K": 27, "conductivity_in_100_nm_grains_W_per_m_K": 11, "conductivity_by_axis_within_one_100_nm_grain_W_per_m_K": {"a": 13, "b": 13, "c": 5.3}, "frequency_below_which_heat_is_carried_in_100_nm_grains_cm-1": {"50%": 97, "90%": 218}, "percent_of_heat_by_the_lowest_three_branches_in_100_nm_grains": 76, "lattice_thermal_diffusivity_mm2_per_s": 11, "isochoric_heat_capacity_MJ_per_m3_K": 2.44, "heat_carriers": {"median_free_path_nm": 190, "median_speed_km_per_s": 3.9, "median_lifetime_ps": 41, "percent_of_heat_capacity_that_carries_half_the_heat": 0.7}, "frequency_below_which_heat_is_carried_cm-1": {"50%": 62, "90%": 149}, "percent_of_heat_by_frequency_cm-1": {"0 to 25": 9, "25 to 50": 25, "50 to 75": 26, "75 to 100": 16, "100 to 125": 9, "125 to 150": 6, "150 to 175": 3, "175 to 200": 2, "200 to 225": 2, "over 225": 3}, "percent_of_heat_by_branch": {"1": 30, "2": 32, "3": 27, "4": 3, "5": 1, "6": 1, "7 to 30": 6}, "modes_that_carry_the_most_heat": [{"branch": 2, "at": "q = (1/11, 0, 1/9)", "equivalent_wavevectors": 12, "frequency_cm-1": 36, "speed_km_per_s": 3.9, "lifetime_ps": 190, "percent_of_heat": 6.2}, {"branch": 3, "at": "q = (1/11, 0, 1/9)", "equivalent_wavevectors": 12, "frequency_cm-1": 60, "speed_km_per_s": 6.6, "lifetime_ps": 54, "percent_of_heat": 5.0}, {"branch": 3, "at": "q = (1/11, 0, 0)", "equivalent_wavevectors": 6, "frequency_cm-1": 53, "speed_km_per_s": 7.4, "lifetime_ps": 66, "percent_of_heat": 4.6}, {"branch": 1, "at": "q = (1/11, 0, 0)", "equivalent_wavevectors": 6, "frequency_cm-1": 19, "speed_km_per_s": 2.8, "lifetime_ps": 410, "percent_of_heat": 4.2}, {"branch": 1, "at": "q = (1/11, 0, 1/9)", "equivalent_wavevectors": 12, "frequency_cm-1": 34, "speed_km_per_s": 4.3, "lifetime_ps": 95, "percent_of_heat": 3.9}, {"branch": 2, "at": "q = (1/11, 0, 0)", "equivalent_wavevectors": 6, "frequency_cm-1": 31, "speed_km_per_s": 4.4, "lifetime_ps": 130, "percent_of_heat": 3.2}, {"branch": 3, "at": "q = (0, 0, 1/9)", "equivalent_wavevectors": 2, "frequency_cm-1": 38, "speed_km_per_s": 5.9, "lifetime_ps": 210, "percent_of_heat": 3.0}, {"branch": 1, "at": "q = (0, 0, 1/9)", "equivalent_wavevectors": 2, "frequency_cm-1": 17, "speed_km_per_s": 2.6, "lifetime_ps": 870, "percent_of_heat": 2.3}], "heat_capacity_weighted_anharmonic_linewidth_percent_of_frequency": 1.3, "cubic_forces_at_classical_thermal_displacements_percent_of_harmonic": 14, "four_phonon_percent_of_heat_carrying_phonons_scattering": 3, "tunnelling_percent_of_conductivity": 2}, "structure": {"cell": {"a": 4.956, "c": 5.845}, "sites": [["Ga", "2c", "1/3", "2/3", 0], ["Ge", "2e", 0, 0, 0.2933], ["O", "6k", 0.3378, 0, 0.1868]], "relaxed_in": "r²SCAN", "starting_structure": "a calculated one from the Alexandria database"}, "ground_state": {"method": "r²SCAN", "program": "dft", "energy_above_hull_meV_per_atom": 44, "magnetic_order": "none"}, "notes_on_the_results": {"notes": ["The conductivity would be 4% higher without four-phonon scattering, and 1% lower in the relaxation-time approximation.", "Our own correction for the longest sound waves, which phono3py's mesh samples poorly, gives 14% of the conductivity.", "Tunnelling isn't calculated again for the mean values without four-phonon scattering, with one isotope of each element and in grains, but is held at 0.42 W/(m K).", "By the fitted force constants, the lowest optical mode at Γ is 144 cm⁻¹, moving the atoms mostly along c, with 96% of its kinetic energy on Ga; and the lowest mode of the waves that double the cell, at A, is 51 cm⁻¹, moving the atoms mostly perpendicular to c, with 40% of its kinetic energy on Ga, 34% on Ge and 27% on O.", "A separate calculation of its harmonic spectrum, by frozen waves, found no imaginary mode at its own wavevectors."]}, "run_times": {"this_property": ["Drawing of randomly displaced supercells: 2 s on 4 vCPUs (AMD EPYC).", "r²SCAN single point, 96 runs: from 6 s (30 atoms, 12 k-points) to 56 s (50 atoms, 9 k-points) on 4 vCPUs, summing to 27 min.", "r²SCAN single point, 4 runs (50 atoms, 12 k-points): 8 to 25 s each on 16 vCPUs, summing to 64 s.", "r²SCAN DFPT permittivity and Born charges with their ground state (10 atoms, 81 k-points, further k-points of its own for the field's response): 28 s on 4 vCPUs (Intel Xeon 6975P-C).", "phono3py and FourPhonon, phonon Boltzmann transport with three-phonon scattering and randomly sampled four-phonon processes, after a fit of force constants to given forces (10 atoms, 1,089 three-phonon q-points): 6.5 min on 16 vCPUs (AMD EPYC).", "Together these used 3.8 vCPU-hours."]}}